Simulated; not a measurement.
{"formula": "Sr3V2O8", "space_group": "R-3m", "property": "lattice thermal conductivity", "of": {"temperature_K": 300}, "method": {"name": "harmonic phonons by finite displacements in r²SCAN", "program": "Our DFT code for the forces and phonopy 4.13 for the interpolation, with our own scripts for the force constants and sums", "known_error": "In our tests of r²SCAN, 11 of 136 crystals with a measured structure had an imaginary mode, and in 7 crystals whose lowest mode was at 20i to 73i cm⁻¹, VASP's lay within 9 cm⁻¹ of it."}, "notes": ["The remaining notes are on the crystal's structure and ground state.", "In our tests on thirteen oxides of pentavalent V, the gap in r²SCAN was from 13% narrower than the measured one to 30% wider, and more often wider."], "caution": "Some of these results are doubtful; see the notes after them.", "values": {"conductivity_W_per_m_K": null}, "structure": {"cell": {"a": 5.609, "c": 20.119}, "sites": [["Sr", "3a", 0, 0, 0], ["Sr", "6c", 0, 0, 0.202], ["V", "6c", 0, 0, 0.4061], ["O", "6c", 0, 0, 0.322], ["O", "18h", 0.1659, 0.8341, 0.5652]], "relaxed_in": "r²SCAN", "starting_structure": "a measured one from the Crystallography Open Database"}, "ground_state": {"method": "r²SCAN", "program": "our DFT code", "energy_above_hull_meV_per_atom": 0, "magnetic_order": "none"}, "notes_on_the_results": {"notes": ["No conductivity was calculated, since the Boltzmann equation needs every phonon to be real.", "There are imaginary modes at 4 of the 4 wavevectors that were calculated. The lowest calculated mode is 67i cm⁻¹ at Γ. It has 100% of its kinetic energy on O, and moves the atoms mostly perpendicular to c. O moves furthest. So the crystal would distort at 0 K, unless zero-point motion prevents it. Heat can make such a structure stable, which harmonic phonons can't show."]}, "run_times": {"this_property": ["Our DFT code, r²SCAN single point, 13 runs (13 atoms, 4×4×4 k-mesh): 7 to 45 s each on 4 vCPUs, summing to 7.9 min.", "Our DFT code, r²SCAN single point, 32 runs (26 atoms, 32 k-points): 17 to 36 s each on 16 vCPUs, summing to 12 min.", "Our DFT code, r²SCAN DFPT permittivity and Born charges with their ground state (13 atoms, 4×4×4 k-mesh, 4×4×4 k-mesh for the field's response in a reduced basis): 2.7 min on 16 vCPUs (Intel Xeon).", "phonopy, phonon spectrum and thermal properties from given force constants (13 atoms): 10 s on 4 vCPUs (Intel Xeon).", "phonopy, phonon density of states from given force constants (13 atoms): 4 s on 4 vCPUs (Intel Xeon).", "Together these used 4.6 vCPU-hours."]}}